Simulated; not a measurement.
{"pair": "Mo–I", "atomic_numbers": [42, 53], "series": ["Short-range repulsion between Mo and another atom", "Short-range repulsion between I and another atom"], "about": "The energy of two neutral atoms as they're pushed together, over that of the separate atoms in the same method. It sets how an ion scatters and slows in plasma etching, sputtering and implantation. Each value is that of the lowest electronic state found with the nuclei at rest. A real collision can be too fast to stay in that state, and can eject electrons, and in a solid the neighbours change the last few eV.", "method": "All-electron calculations in PySCF, spin-unrestricted, with scalar relativity (spin-free X2C), Gaussian nuclei, density fitting and no spin–orbit coupling. The basis is Dyall's uncontracted all-electron triple-zeta one, to which we added even-tempered diffuse functions, and d and f functions in its gaps. It has no counterpoise correction. Of the functionals, r²SCAN is the main one, and only ωB97M-V has a term for dispersion.", "search": "At each distance r²SCAN searched the spins and the numbers of filled σ, π, δ and φ orbitals, in the like double-zeta basis, with real orbitals and the symmetry C2v. It moved one electron at a time, tried the neighbouring distances' configurations and orbitals, and tried opposite spins on the two atoms. The other methods ranked up to twelve of its configurations within 2 eV of its lowest, in that basis. Its own lowest few and each of theirs were then run in the triple-zeta basis, where each method gives its lowest. They all start from r²SCAN's orbitals, so they can miss a state that it puts higher or lacks, as where Hartree–Fock would part the two spins further, or slide into another of the same symmetry. No solution's stability was tested, so one may be a saddle point, and too high. For each free atom, up to eight within 2 eV were run in every method. A d-block atom was also run from every high-spin filling of its s and d orbitals, and of their hybrids. Under about 100 eV, Hartree–Fock then made a like search of its own for the pair, and gives the lower of its two results. MP2 and CCSD(T) weren't run on that search's states.", "correlated_methods": "CCSD(T) is unrestricted MP2 in the triple-zeta basis, plus the difference between CCSD(T) and MP2 in the double-zeta one, without its highest empty orbitals. For the pair it's the lowest over the configurations that are lowest in r²SCAN, ωB97M-V or MP2. A run with an amplitude over 0.6 has broken down, and isn't counted, for the pair or for an atom. CCSD(T) also needs the same Hartree–Fock determinant in both bases. So under 100 eV it isn't given where a jump in the difference between their MP2 correlation energies suggests otherwise, as at about 0.2% of points. MP2 and CCSD(T) correlate the outer 31 of the 95 electrons, and are given only at distances where a gap still lies between those and the rest. In MP2 tests of four heavy pairs that freeze shallow shells, that raised the repulsion by up to 4% at 20 to 110 eV, and by up to 16% at a few eV.", "formulas": "ZBL, Kr–C and Molière aren't calculations of this pair. They're the general screened Coulomb formulas that simulators of sputtering and implantation use, with the last two on Firsov's screening length, as in SDTrimSP's manual (Mutzke et al., report IPP 2019-02).", "numerical_checks": "A sample of 89 pairs was searched again, about twice as widely. Atoms with open d shells are the hardest to search, and there is one such atom in 39 of those pairs, and two in 14. Of the sample's 1845 distances, the second search was over 0.05 eV lower at 5 (at worst by 0.08 eV, for Mg–La at 2.2 Å, or 4% of its energy of 2.11 eV), and the first at 4 (at worst by 0.12 eV, for Br–Zr at 2 Å, or 7.1% of its energy of -1.67 eV). At 24 test geometries of 12 pairs, a much finer grid, exact integrals on the same density, and dropping fewer nearly dependent functions each moved r²SCAN's repulsion by at most 0.004 eV, and at most 0.7%.", "lab_check": "This sort of pair hasn't been checked against measurements, which we have only for pairs of noble gases. Pairs of noble gases missed our check against 26 curves of 14 pairs, which were fitted to the scattering of fast beams between 1954 and 1974, and mostly come from one review (Leonas, Sov. Phys. Usp. 15, 266 (1973)). At the middles of those curves, from 0.4 to 78 eV, r²SCAN's closest approach is off by a mean 5.4% (the mark was 5%, the signed mean is +3.7% and the worst 13%), CCSD(T)'s by 5.4% and the ZBL formula's by 9.7%. In its changes between pairs, of a mean 0.61 Å, r²SCAN is off by 21% (the mark was a third), with the right sign in 219 of the 222 over 0.1 Å.", "free_atoms_in_r²SCAN": {"Mo": {"spin": 6, "highest_filled_level_eV": -4.82}, "I": {"spin": 1, "highest_filled_level_eV": -7.0}}, "energies_eV": [{"distance_Å": 0.35, "r²SCAN": 8576.2, "LDA": 8550.5, "PBE0": 8570.4, "ωB97M-V": 8575.4, "Hartree–Fock": 8593.8, "MP2": 8585.8, "CCSD(T)": 8587.2, "ZBL": 8726.3, "Kr–C": 8139.3, "Molière": 9142.8}, {"distance_Å": 0.4, "r²SCAN": 5899.5, "LDA": 5877.9, "PBE0": 5895.5, "ωB97M-V": 5899.3, "Hartree–Fock": 5916.7, "MP2": 5908.3, "CCSD(T)": 5909.6, "ZBL": 6028.7, "Kr–C": 5590.9, "Molière": 6566.0}, {"distance_Å": 0.45, "r²SCAN": 4247.4, "LDA": 4229.2, "PBE0": 4244.6, "ωB97M-V": 4247.8, "Hartree–Fock": 4264.2, "MP2": 4255.8, "CCSD(T)": 4257.3, "ZBL": 4282.2, "Kr–C": 3942.6, "Molière": 4817.8}, {"distance_Å": 0.5, "r²SCAN": 3161.5, "LDA": 3146.9, "PBE0": 3159.6, "ωB97M-V": 3162.4, "Hartree–Fock": 3176.8, "MP2": 3168.8, "CCSD(T)": 3170.3, "ZBL": 3110.9, "Kr–C": 2841.4, "Molière": 3591.2}, {"distance_Å": 0.6, "r²SCAN": 1818.5, "LDA": 1805.9, "PBE0": 1816.7, "ωB97M-V": 1819.1, "Hartree–Fock": 1833.4, "MP2": 1822.8, "CCSD(T)": 1824.8, "ZBL": 1730.3, "Kr–C": 1554.8, "Molière": 2063.2}, {"distance_Å": 0.7, "r²SCAN": 1054.1, "LDA": 1044.0, "PBE0": 1052.7, "ωB97M-V": 1054.5, "Hartree–Fock": 1066.4, "MP2": 1055.8, "CCSD(T)": 1057.7, "ZBL": 1014.4, "Kr–C": 897.1, "Molière": 1222.6}, {"distance_Å": 0.8, "r²SCAN": 636.1, "LDA": 628.2, "PBE0": 635.2, "ωB97M-V": 636.4, "Hartree–Fock": 646.5, "MP2": 636.9, "CCSD(T)": 638.7, "ZBL": 618.4, "Kr–C": 537.9, "Molière": 740.3}, {"distance_Å": 0.9, "r²SCAN": 404.9, "LDA": 398.9, "PBE0": 404.6, "ωB97M-V": 405.5, "Hartree–Fock": 414.0, "MP2": 405.2, "CCSD(T)": 407.2, "ZBL": 388.8, "Kr–C": 331.8, "Molière": 455.5}, {"distance_Å": 1.0, "r²SCAN": 266.9, "LDA": 261.8, "PBE0": 266.6, "ωB97M-V": 267.3, "Hartree–Fock": 274.8, "MP2": 266.8, "CCSD(T)": 268.6, "ZBL": 250.8, "Kr–C": 209.0, "Molière": 283.8}, {"distance_Å": 1.1, "r²SCAN": 178.7, "LDA": 174.2, "PBE0": 178.4, "ωB97M-V": 178.9, "Hartree–Fock": 185.9, "MP2": 178.3, "CCSD(T)": 179.9, "ZBL": 165.5, "Kr–C": 133.7, "Molière": 178.6}, {"distance_Å": 1.2, "r²SCAN": 120.6, "LDA": 116.3, "PBE0": 120.3, "ωB97M-V": 120.6, "Hartree–Fock": 127.2, "MP2": 119.5, "CCSD(T)": 121.3, "ZBL": 111.4, "Kr–C": 86.57, "Molière": 113.4}, {"distance_Å": 1.3, "r²SCAN": 81.93, "LDA": 77.85, "PBE0": 81.64, "ωB97M-V": 82.09, "Hartree–Fock": 87.86, "MP2": 80.25, "CCSD(T)": 82.11, "ZBL": 76.35, "Kr–C": 56.58, "Molière": 72.44}, {"distance_Å": 1.4, "r²SCAN": 55.58, "LDA": 52.01, "PBE0": 55.26, "ωB97M-V": 55.52, "Hartree–Fock": 60.63, "MP2": 54.2, "CCSD(T)": 55.53, "ZBL": 53.21, "Kr–C": 37.26, "Molière": 46.57}, {"distance_Å": 1.5, "r²SCAN": 36.86, "LDA": 33.67, "PBE0": 36.57, "ωB97M-V": 36.68, "Hartree–Fock": 41.38, "MP2": 35.51, "CCSD(T)": 36.62, "ZBL": 37.64, "Kr–C": 24.69, "Molière": 30.09}, {"distance_Å": 1.6, "r²SCAN": 24.09, "LDA": 21.39, "PBE0": 23.81, "ωB97M-V": 23.82, "Hartree–Fock": 27.96, "MP2": 23.04, "CCSD(T)": 23.86, "ZBL": 27.0, "Kr–C": 16.44, "Molière": 19.53}, {"distance_Å": 1.8, "r²SCAN": 9.067, "LDA": 7.289, "PBE0": 8.988, "ωB97M-V": 9.18, "Hartree–Fock": 12.17, "MP2": 8.447, "CCSD(T)": 9.098, "ZBL": 14.39, "Kr–C": 7.385, "Molière": 8.321}, {"distance_Å": 2.0, "r²SCAN": 2.011, "LDA": 0.625, "PBE0": 1.971, "ωB97M-V": 2.134, "Hartree–Fock": 4.453, "MP2": 1.594, "CCSD(T)": 2.035, "ZBL": 7.981, "Kr–C": 3.36, "Molière": 3.589}, {"distance_Å": 2.2, "r²SCAN": -1.187, "LDA": -2.272, "PBE0": -1.205, "ωB97M-V": -1.125, "Hartree–Fock": 0.718, "MP2": -1.463, "CCSD(T)": -1.167, "ZBL": 4.56, "Kr–C": 1.545, "Molière": 1.564}, {"distance_Å": 2.4, "r²SCAN": -2.471, "LDA": -3.331, "PBE0": -2.482, "ωB97M-V": -2.465, "Hartree–Fock": -0.975, "MP2": -2.658, "CCSD(T)": -2.461, "ZBL": 2.666, "Kr–C": 0.716, "Molière": 0.687}], "closest_approach": {"about": "The turning point of a head-on collision with that energy in the centre-of-mass frame, by interpolating each method's energies.", "values": [{"energy_eV": 1, "distance_Å": {"r²SCAN": 2.048, "LDA": 1.983, "PBE0": 2.046, "ωB97M-V": 2.053, "Hartree–Fock": 2.178, "MP2": 2.028, "CCSD(T)": 2.049, "ZBL": 2.782, "Kr–C": 2.313, "Molière": 2.309}, "formulas'_errors_in_%_of_r²SCAN's_distance": {"ZBL": 35.9, "Kr–C": 13.0, "Molière": 12.7}, "of_the_methods_but_Hartree–Fock": {"spread_in_%_of_r²SCAN's_distance": 3.4, "against_ZBL": "all stop the atoms closer together"}}, {"energy_eV": 3, "distance_Å": {"r²SCAN": 1.96, "LDA": 1.909, "PBE0": 1.959, "ωB97M-V": 1.965, "Hartree–Fock": 2.061, "MP2": 1.944, "CCSD(T)": 1.961, "ZBL": 2.355, "Kr–C": 2.029, "Molière": 2.043}, "formulas'_errors_in_%_of_r²SCAN's_distance": {"ZBL": 20.2, "Kr–C": 3.5, "Molière": 4.2}, "of_the_methods_but_Hartree–Fock": {"spread_in_%_of_r²SCAN's_distance": 2.9, "against_ZBL": "all stop the atoms closer together"}}, {"energy_eV": 10, "distance_Å": {"r²SCAN": 1.782, "LDA": 1.748, "PBE0": 1.78, "ωB97M-V": 1.784, "Hartree–Fock": 1.843, "MP2": 1.77, "CCSD(T)": 1.782, "ZBL": 1.922, "Kr–C": 1.724, "Molière": 1.757}, "formulas'_errors_in_%_of_r²SCAN's_distance": {"ZBL": 7.9, "Kr–C": -3.3, "Molière": -1.4}, "of_the_methods_but_Hartree–Fock": {"spread_in_%_of_r²SCAN's_distance": 2.0, "against_ZBL": "all stop the atoms closer together"}}, {"energy_eV": 30, "distance_Å": {"r²SCAN": 1.549, "LDA": 1.526, "PBE0": 1.547, "ωB97M-V": 1.547, "Hartree–Fock": 1.582, "MP2": 1.54, "CCSD(T)": 1.547, "ZBL": 1.568, "Kr–C": 1.453, "Molière": 1.501}, "formulas'_errors_in_%_of_r²SCAN's_distance": {"ZBL": 1.2, "Kr–C": -6.2, "Molière": -3.1}, "of_the_methods_but_Hartree–Fock": {"spread_in_%_of_r²SCAN's_distance": 1.5, "against_ZBL": "all stop the atoms closer together"}}, {"energy_eV": 100, "distance_Å": {"r²SCAN": 1.248, "LDA": 1.238, "PBE0": 1.248, "ωB97M-V": 1.249, "Hartree–Fock": 1.265, "MP2": 1.245, "CCSD(T)": 1.249, "ZBL": 1.228, "Kr–C": 1.167, "Molière": 1.228}, "formulas'_errors_in_%_of_r²SCAN's_distance": {"ZBL": -1.6, "Kr–C": -6.6, "Molière": -1.6}, "of_the_methods_but_Hartree–Fock": {"spread_in_%_of_r²SCAN's_distance": 1.0, "against_ZBL": "all stop the atoms farther apart"}}, {"energy_eV": 300, "distance_Å": {"r²SCAN": 0.971, "LDA": 0.967, "PBE0": 0.971, "ωB97M-V": 0.972, "Hartree–Fock": 0.978, "MP2": 0.971, "CCSD(T)": 0.973, "ZBL": 0.959, "Kr–C": 0.921, "Molière": 0.988}, "formulas'_errors_in_%_of_r²SCAN's_distance": {"ZBL": -1.3, "Kr–C": -5.1, "Molière": 1.7}, "of_the_methods_but_Hartree–Fock": {"spread_in_%_of_r²SCAN's_distance": 0.6, "against_ZBL": "all stop the atoms farther apart"}}, {"energy_eV": 1000, "distance_Å": {"r²SCAN": 0.71, "LDA": 0.708, "PBE0": 0.71, "ωB97M-V": 0.71, "Hartree–Fock": 0.712, "MP2": 0.71, "CCSD(T)": 0.711, "ZBL": 0.703, "Kr–C": 0.68, "Molière": 0.74}, "formulas'_errors_in_%_of_r²SCAN's_distance": {"ZBL": -1.0, "Kr–C": -4.3, "Molière": 4.2}, "of_the_methods_but_Hartree–Fock": {"spread_in_%_of_r²SCAN's_distance": 0.4, "against_ZBL": "all stop the atoms farther apart"}}, {"energy_eV": 3000, "distance_Å": {"r²SCAN": 0.509, "LDA": 0.508, "PBE0": 0.509, "ωB97M-V": 0.509, "Hartree–Fock": 0.51, "MP2": 0.51, "CCSD(T)": 0.51, "ZBL": 0.506, "Kr–C": 0.4915, "Molière": 0.532}, "formulas'_errors_in_%_of_r²SCAN's_distance": {"ZBL": -0.6, "Kr–C": -3.5, "Molière": 4.4}, "of_the_methods_but_Hartree–Fock": {"spread_in_%_of_r²SCAN's_distance": 0.3, "against_ZBL": "all stop the atoms farther apart"}}]}, "momentum_transfer_cross_section": {"about": "The classical scattering integral of 1 − cos θ over the impact area, at that energy in the centre-of-mass frame, by our own quadrature. A calculated curve counts only where it's positive, so the pair's attraction is left out. The nuclear stopping is the energy that the moving atom loses to one at rest, integrated over the impact area, and so is that area times half its loss in a head-on collision. It's for the elements' mean masses, and leaves out electronic stopping.", "values": [{"energy_eV": 100, "area_Å²": {"r²SCAN": 5.69, "LDA": 5.57, "PBE0": 5.68, "ωB97M-V": 5.68, "Hartree–Fock": 5.85, "MP2": 5.64, "CCSD(T)": 5.68, "ZBL": 5.48, "Kr–C": 4.88, "Molière": 5.34}, "formulas'_errors_in_%_of_r²SCAN's_area": {"ZBL": -3.7, "Kr–C": -14.1, "Molière": -6.1}, "nuclear_stopping": {"Mo on I": {"energy_in_the_laboratory_eV": 176, "eV_Å²": {"r²SCAN": 490.0, "ZBL": 472.0}}, "I on Mo": {"energy_in_the_laboratory_eV": 232, "eV_Å²": {"r²SCAN": 648.0, "ZBL": 624.0}}}}, {"energy_eV": 300, "area_Å²": {"r²SCAN": 3.56, "LDA": 3.52, "PBE0": 3.56, "ωB97M-V": 3.56, "Hartree–Fock": 3.62, "MP2": 3.55, "CCSD(T)": 3.57, "ZBL": 3.41, "Kr–C": 3.13, "Molière": 3.55}, "formulas'_errors_in_%_of_r²SCAN's_area": {"ZBL": -4.3, "Kr–C": -12.0, "Molière": -0.2}, "nuclear_stopping": {"Mo on I": {"energy_in_the_laboratory_eV": 527, "eV_Å²": {"r²SCAN": 919.0, "ZBL": 880.0}}, "I on Mo": {"energy_in_the_laboratory_eV": 697, "eV_Å²": {"r²SCAN": 1220.0, "ZBL": 1160.0}}}}, {"energy_eV": 1000, "area_Å²": {"r²SCAN": 1.93, "LDA": 1.92, "PBE0": 1.93, "ωB97M-V": 1.94, "Hartree–Fock": 1.95, "MP2": 1.94, "CCSD(T)": 1.94, "ZBL": 1.89, "Kr–C": 1.77, "Molière": 2.08}, "formulas'_errors_in_%_of_r²SCAN's_area": {"ZBL": -2.2, "Kr–C": -8.6, "Molière": 7.4}, "nuclear_stopping": {"Mo on I": {"energy_in_the_laboratory_eV": 1756, "eV_Å²": {"r²SCAN": 1670.0, "ZBL": 1630.0}}, "I on Mo": {"energy_in_the_laboratory_eV": 2323, "eV_Å²": {"r²SCAN": 2200.0, "ZBL": 2160.0}}}}, {"energy_eV": 3000, "area_Å²": {"r²SCAN": 1.05, "LDA": 1.04, "PBE0": 1.05, "ωB97M-V": 1.05, "Hartree–Fock": 1.05, "MP2": 1.05, "CCSD(T)": 1.05, "ZBL": 1.02, "Kr–C": 0.96, "Molière": 1.14}, "formulas'_errors_in_%_of_r²SCAN's_area": {"ZBL": -2.5, "Kr–C": -8.2, "Molière": 8.8}, "nuclear_stopping": {"Mo on I": {"energy_in_the_laboratory_eV": 5268, "eV_Å²": {"r²SCAN": 2700.0, "ZBL": 2640.0}}, "I on Mo": {"energy_in_the_laboratory_eV": 6968, "eV_Å²": {"r²SCAN": 3570.0, "ZBL": 3490.0}}}}]}, "electronic_states": {"about": "In r²SCAN. The screening is the energy as a share of the bare nuclei's repulsion. The spin is the excess of electrons with one spin over those with the other, or 2S. Where S² is well over S(S + 1), the determinant mixes several spin states, and its spin needn't be the true ground state's. Other methods' spins are given where their lowest configuration's differs. A dipole is positive if the second atom's end is. The next configuration's energy is over the lowest's, and is given only where one that was run lies within 1 eV. It has to differ in its numbers of σ, π, δ or φ electrons, or of doubly filled orbitals.", "values": [{"distance_Å": 0.35, "screening": 0.0936, "electrons": "36 σ, 39 π, 16 δ, 4 φ", "spin": 1, "S²": 0.76, "highest_filled_level_eV": -4.34, "dipole_D": -2.93, "starts_tried": 11}, {"distance_Å": 0.4, "screening": 0.0736, "electrons": "36 σ, 39 π, 16 δ, 4 φ", "spin": 1, "S²": 0.76, "highest_filled_level_eV": -3.9, "dipole_D": -3.98, "spin_in_other_methods": {"Hartree–Fock": 3}, "next_configuration_eV": 0.15, "starts_tried": 20}, {"distance_Å": 0.45, "screening": 0.0596, "electrons": "36 σ, 38 π, 17 δ, 4 φ", "spin": 3, "S²": 3.82, "highest_filled_level_eV": -4.68, "dipole_D": -3.68, "next_configuration_eV": 0.39, "starts_tried": 24}, {"distance_Å": 0.5, "screening": 0.0493, "electrons": "36 σ, 38 π, 18 δ, 3 φ", "spin": 5, "S²": 8.76, "highest_filled_level_eV": -3.63, "dipole_D": -3.58, "next_configuration_eV": 0.2, "starts_tried": 33}, {"distance_Å": 0.6, "screening": 0.034, "electrons": "37 σ, 40 π, 18 δ", "spin": 3, "S²": 3.76, "highest_filled_level_eV": -4.11, "dipole_D": 0.39, "next_configuration_eV": 0.73, "starts_tried": 23}, {"distance_Å": 0.7, "screening": 0.023, "electrons": "38 σ, 40 π, 17 δ", "spin": 1, "S²": 0.77, "highest_filled_level_eV": -2.41, "dipole_D": 1.72, "next_configuration_eV": 0.37, "starts_tried": 22}, {"distance_Å": 0.8, "screening": 0.0159, "electrons": "38 σ, 41 π, 16 δ", "spin": 1, "S²": 0.76, "highest_filled_level_eV": -3.18, "dipole_D": 2.79, "next_configuration_eV": 0.59, "starts_tried": 16}, {"distance_Å": 0.9, "screening": 0.0114, "electrons": "37 σ, 42 π, 16 δ", "spin": 3, "S²": 3.76, "highest_filled_level_eV": -4.11, "dipole_D": 2.5, "starts_tried": 12}, {"distance_Å": 1.0, "screening": 0.00833, "electrons": "37 σ, 42 π, 16 δ", "spin": 3, "S²": 3.76, "highest_filled_level_eV": -4.55, "dipole_D": 2.37, "starts_tried": 11}, {"distance_Å": 1.1, "screening": 0.00613, "electrons": "37 σ, 42 π, 16 δ", "spin": 3, "S²": 3.76, "highest_filled_level_eV": -4.57, "dipole_D": 1.92, "starts_tried": 13}, {"distance_Å": 1.2, "screening": 0.00452, "electrons": "37 σ, 42 π, 16 δ", "spin": 3, "S²": 3.76, "highest_filled_level_eV": -4.29, "dipole_D": 1.39, "spin_in_other_methods": {"LDA": 1, "MP2": 1, "CCSD(T)": 1}, "next_configuration_eV": 0.17, "starts_tried": 21}, {"distance_Å": 1.3, "screening": 0.00332, "electrons": "39 σ, 40 π, 16 δ", "spin": 1, "S²": 0.76, "highest_filled_level_eV": -4.05, "dipole_D": 1.52, "spin_in_other_methods": {"Hartree–Fock": 5}, "next_configuration_eV": 0.25, "starts_tried": 22}, {"distance_Å": 1.4, "screening": 0.00243, "electrons": "40 σ, 40 π, 15 δ", "spin": 1, "S²": 0.76, "highest_filled_level_eV": -4.17, "dipole_D": 0.27, "spin_in_other_methods": {"Hartree–Fock": 5}, "next_configuration_eV": 0.18, "starts_tried": 25}, {"distance_Å": 1.5, "screening": 0.00172, "electrons": "40 σ, 40 π, 15 δ", "spin": 1, "S²": 0.76, "highest_filled_level_eV": -4.01, "dipole_D": -0.16, "spin_in_other_methods": {"Hartree–Fock": 5}, "next_configuration_eV": 0.17, "starts_tried": 20}, {"distance_Å": 1.6, "screening": 0.0012, "electrons": "39 σ, 42 π, 14 δ", "spin": 5, "S²": 8.76, "highest_filled_level_eV": -4.28, "dipole_D": -1.05, "spin_in_other_methods": {"LDA": 3, "PBE0": 3, "ωB97M-V": 3, "MP2": 3, "CCSD(T)": 3}, "next_configuration_eV": 0.06, "starts_tried": 18}, {"distance_Å": 1.8, "screening": 0.000509, "electrons": "39 σ, 42 π, 14 δ", "spin": 5, "S²": 8.77, "highest_filled_level_eV": -4.22, "dipole_D": -1.57, "spin_in_other_methods": {"LDA": 3, "ωB97M-V": 3}, "next_configuration_eV": 0.51, "starts_tried": 17}, {"distance_Å": 2.0, "screening": 0.000125, "electrons": "39 σ, 42 π, 14 δ", "spin": 5, "S²": 8.77, "highest_filled_level_eV": -4.38, "dipole_D": -2.05, "starts_tried": 17}, {"distance_Å": 2.2, "screening": -8.14e-05, "electrons": "39 σ, 42 π, 14 δ", "spin": 5, "S²": 8.77, "highest_filled_level_eV": -4.64, "dipole_D": -2.63, "starts_tried": 16}, {"distance_Å": 2.4, "screening": -0.000185, "electrons": "39 σ, 42 π, 14 δ", "spin": 5, "S²": 8.78, "highest_filled_level_eV": -4.92, "dipole_D": -3.34, "starts_tried": 16}]}, "convergence_with_the_basis": [{"distance_Å": 0.5, "r²SCAN_eV": {"double_zeta": 3191.4, "triple_zeta": 3161.5, "quadruple_zeta": 3146.4}, "triple_over_quadruple_in_%": 0.5}, {"distance_Å": 1.0, "r²SCAN_eV": {"double_zeta": 270.0, "triple_zeta": 266.9, "quadruple_zeta": 265.4}, "triple_over_quadruple_in_%": 0.6}, {"distance_Å": 1.6, "r²SCAN_eV": {"double_zeta": 24.44, "triple_zeta": 24.09, "quadruple_zeta": 23.98}, "triple_over_quadruple_in_%": 0.5}, {"distance_Å": 2.0, "r²SCAN_eV": {"double_zeta": 2.071, "triple_zeta": 2.011, "quadruple_zeta": 1.983}, "triple_over_quadruple_in_%": 1.4}], "against_VASP": {"about": "How close VASP's PAW files can come. These are other runs than those above: r²SCAN without spin and with Fermi smearing of 0.3 eV, for the pair and its atoms, so that both codes treat spin and occupations alike. The values are free energies. VASP had its PBE-made files, a cubic box of 11 Å and the stated cutoff. Its error is against PySCF with all electrons, and includes those of its frozen cores, its overlapping spheres, its cutoff and its box, and that of PySCF's basis. The box's reached 3.5% in tests with Cs, at 3 eV. VASP's error is given as a percentage only where the all-electron repulsion is over 3 eV. A null is a run that didn't converge or finish, as VASP's may not where its spheres overlap far.", "values": [{"distance_Å": 1.0, "all_electrons_eV": 263.9, "VASP_eV": {"Mo and I at 400 eV": 82.45, "Mo_pv and I at 400 eV": 111.9, "Mo_sv_GW and I_sv_GW at 900 eV": 276.7}, "error_in_%": {"Mo and I at 400 eV": -68.8, "Mo_pv and I at 400 eV": -57.6, "Mo_sv_GW and I_sv_GW at 900 eV": 4.9}}, {"distance_Å": 1.1, "all_electrons_eV": 175.5, "VASP_eV": {"Mo and I at 400 eV": 64.75, "Mo_pv and I at 400 eV": 82.34, "Mo_sv_GW and I_sv_GW at 900 eV": 178.1}, "error_in_%": {"Mo and I at 400 eV": -63.1, "Mo_pv and I at 400 eV": -53.1, "Mo_sv_GW and I_sv_GW at 900 eV": 1.5}}, {"distance_Å": 1.2, "all_electrons_eV": 116.9, "VASP_eV": {"Mo and I at 400 eV": 51.69, "Mo_pv and I at 400 eV": 62.41, "Mo_sv_GW and I_sv_GW at 900 eV": 117.7}, "error_in_%": {"Mo and I at 400 eV": -55.8, "Mo_pv and I at 400 eV": -46.6, "Mo_sv_GW and I_sv_GW at 900 eV": 0.6}}, {"distance_Å": 1.3, "all_electrons_eV": 78.23, "VASP_eV": {"Mo and I at 400 eV": 41.92, "Mo_pv and I at 400 eV": 48.33, "Mo_sv_GW and I_sv_GW at 900 eV": 78.84}, "error_in_%": {"Mo and I at 400 eV": -46.4, "Mo_pv and I at 400 eV": -38.2, "Mo_sv_GW and I_sv_GW at 900 eV": 0.8}}, {"distance_Å": 1.4, "all_electrons_eV": 51.83, "VASP_eV": {"Mo and I at 400 eV": 33.82, "Mo_pv and I at 400 eV": 37.6, "Mo_sv_GW and I_sv_GW at 900 eV": 52.23}, "error_in_%": {"Mo and I at 400 eV": -34.7, "Mo_pv and I at 400 eV": -27.5, "Mo_sv_GW and I_sv_GW at 900 eV": 0.8}}, {"distance_Å": 1.5, "all_electrons_eV": 33.3, "VASP_eV": {"Mo and I at 400 eV": 25.48, "Mo_pv and I at 400 eV": 27.65, "Mo_sv_GW and I_sv_GW at 900 eV": 33.43}, "error_in_%": {"Mo and I at 400 eV": -23.5, "Mo_pv and I at 400 eV": -17.0, "Mo_sv_GW and I_sv_GW at 900 eV": 0.4}}, {"distance_Å": 1.6, "all_electrons_eV": 20.71, "VASP_eV": {"Mo and I at 400 eV": 17.57, "Mo_pv and I at 400 eV": 18.64, "Mo_sv_GW and I_sv_GW at 900 eV": 20.69}, "error_in_%": {"Mo and I at 400 eV": -15.1, "Mo_pv and I at 400 eV": -10.0, "Mo_sv_GW and I_sv_GW at 900 eV": -0.1}}, {"distance_Å": 1.8, "all_electrons_eV": 6.474, "VASP_eV": {"Mo and I at 400 eV": 6.021, "Mo_pv and I at 400 eV": 6.172, "Mo_sv_GW and I_sv_GW at 900 eV": 6.417}, "error_in_%": {"Mo and I at 400 eV": -7.0, "Mo_pv and I at 400 eV": -4.7, "Mo_sv_GW and I_sv_GW at 900 eV": -0.9}}, {"distance_Å": 2.0, "all_electrons_eV": 0.085, "VASP_eV": {"Mo and I at 400 eV": -0.013, "Mo_pv and I at 400 eV": -0.038, "Mo_sv_GW and I_sv_GW at 900 eV": 0.047}}, {"distance_Å": 2.2, "all_electrons_eV": -2.59, "VASP_eV": {"Mo and I at 400 eV": -2.632, "Mo_pv and I at 400 eV": -2.657, "Mo_sv_GW and I_sv_GW at 900 eV": -2.611}}, {"distance_Å": 2.4, "all_electrons_eV": -3.501, "VASP_eV": {"Mo and I at 400 eV": -3.518, "Mo_pv and I at 400 eV": -3.53, "Mo_sv_GW and I_sv_GW at 900 eV": -3.511}}]}, "run_times": ["a free atom's levels in PySCF, in r²SCAN and then Hartree–Fock, to choose its frozen core, 2 runs (1 atoms): 10 s each on 16 vCPUs (AMD EPYC).", "all-electron runs of a free atom in PySCF: a search of its configurations in r²SCAN, and then LDA, PBE0, ωB97M-V, Hartree–Fock, MP2 and CCSD(T), 2 runs (1 atoms): 57 to 209 s each on 16 vCPUs (AMD EPYC).", "all-electron runs of the pair at each distance in PySCF: a search of its configurations in r²SCAN, and then LDA, PBE0, ωB97M-V, Hartree–Fock, MP2 and CCSD(T) (2 atoms): 7,422 s on 32 vCPUs (AMD EPYC).", "a search of the pair's configurations, in all-electron Hartree–Fock in PySCF (2 atoms): 2,468 s on 16 vCPUs (AMD EPYC).", "all-electron runs of a free atom in PySCF, from each high-spin filling of its s and d orbitals: r²SCAN, LDA, PBE0, ωB97M-V, Hartree–Fock, MP2 and CCSD(T) (1 atoms): 227 s on 16 vCPUs (AMD EPYC).", "all-electron r²SCAN single points without spin in PySCF, of the pair and its atoms (2 atoms): 194 s on 16 vCPUs (AMD EPYC)."]}